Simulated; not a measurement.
{"formula": "Mn2TaAl", "space_group": "P4/mmm", "property": "Bader charges", "method": {"name": "r²SCAN, with Bader's analysis of the density", "program": "our DFT code", "known_error": "In our tests on over 100 crystals, our DFT code's and VASP's mean charges of an element differed by 0.01 e in the median, and by about 0.3 e at most, in perchlorates, where our DFT code's match a calculation with all the electrons."}, "notes": ["A Bader charge is not an oxidation state: in a salt it's usually smaller, and in an alloy it also counts how the atoms share the space.", "Our own script averages the atoms' charges, and gives any maximum of the density on a bond between two like atoms of a non-metal or metalloid to those atoms.", "Electrons between the atoms, as in an electride, count as an atom's unless the density has a maximum there.", "The values leave out spin–orbit coupling.", "The remaining notes are on the crystal's structure and ground state.", "The magnetic orders were compared without spin–orbit coupling, which is strong on Ta, and can change which is lowest.", "r²SCAN can give a metal moments that are too large, or that the real one lacks, and can choose the wrong order.", "r²SCAN's large moments on Mn made several metals' volumes over 5% too large in our tests."], "caution": "The crystal's structure or ground state is in some doubt; see the notes after the results.", "structure": {"cell": {"a": 3.169, "c": 5.915}, "sites": [["Mn", "2g", 0, 0, 0.2488], ["Ta", "1c", 0.5, 0.5, 0], ["Al", "1d", 0.5, 0.5, 0.5]], "relaxed_in": "r²SCAN", "starting_structure": "a calculated one from the Open Quantum Materials Database"}, "values": {"mean_charges_e": {"Mn": -0.42, "Ta": 0.44, "Al": 0.41}, "mean_basin_volumes_Å3": {"Mn": 15.0, "Ta": 16.4, "Al": 13.0}}, "ground_state": {"method": "r²SCAN", "program": "our DFT code", "energy_above_hull_meV_per_atom": 82, "magnetic_order": "ferrimagnetic", "kind_of_order_is_decided_in_this_method": false}, "notes_on_the_results": {"notes": ["The remaining notes are on the crystal's structure and ground state.", "Another structure of this formula, one from the Materials Project in space group Fm-3m, lies 58 meV per atom below the crystal.", "The magnetic order is undecided, since the lowest states are too close to rank with confidence."]}, "run_times": {"this_property": ["Our DFT code, r²SCAN single point with Bader charges (4 atoms, 3,600 k-points, spin-polarised): 95 s on 4 vCPUs (Intel Xeon)."]}}